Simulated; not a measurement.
{"formula": "V3Ni2Rh3", "space_group": "Pmmm", "property": "orbital make-up of the electronic states", "method": {"name": "r²SCAN, with Löwdin's projections of the states", "program": "our DFT code", "known_error": "In our tests on 61 crystals, our DFT code and VASP agreed within 0.05 eV on a centre and 1 point on a share nine times in ten, but another choice of orbitals often changes a share by 10 to 60% of itself, and typically moves a centre by 0.1 eV, or by 0.3 for an early metal's d and 0.7 for a metal's p."}, "notes": ["Our DFT code projects the states on free atoms' orbitals, made orthogonal by Löwdin's method, and our own script averages over energy, so counts and shares are approximate.", "A shell's centre is the mean energy of the middle 80% of its filled states, over all its element's atoms, and its marks are the means around their 10% and 90% points. Its count includes its share of the bonds, so a formally empty shell has one too.", "Energies are from the Fermi level, and states are counted down to −12 eV, or −17 for V 3d. A shell may have gaps between its marks, so its centre is a mean and needn't be a level. Weight in a distant band can pull a mark far out, and the centre too.", "Densities of states are of both spins, and are converged to about 5%, except beside narrow peaks and in dips. Those at the Fermi level are averaged over about 0.1 eV, so beside a steep edge they take in its tail.", "The rest of the states lies in shells that aren't named, such as most elements' outer s, or in no orbital, as between the atoms. Most metals' empty p shells aren't projected on, so their neighbours' counts and shares take in part of that weight."], "caution": "The crystal's structure or ground state is in some doubt; see the notes after the results.", "structure": {"cell": {"a": 3.733, "b": 3.754, "c": 7.182}, "sites": [["V", "1a", 0, 0, 0], ["V", "2s", 0.5, 0, 0.2521], ["Ni", "2r", 0, 0.5, 0.2511], ["Rh", "1c", 0, 0, 0.5], ["Rh", "1f", 0.5, 0.5, 0], ["Rh", "1h", 0.5, 0.5, 0.5]], "relaxed_in": "r²SCAN", "starting_structure": "a calculated one from the Alexandria database"}, "values": {"filled_shells": {"V 3d": {"electrons_per_atom": 3.9, "centre_eV": -2.1, "lower_mark_eV": -4.7, "upper_mark_eV": -0.3}, "Ni 3d": {"electrons_per_atom": 8.8, "centre_eV": -2.21, "lower_mark_eV": -4.1, "upper_mark_eV": -1.0}, "Rh 4d": {"electrons_per_atom": 8.3, "centre_eV": -3.39, "lower_mark_eV": -5.2, "upper_mark_eV": -1.1}}, "states_at_the_fermi_level_per_eV_per_atom": 0.75, "mean_states_per_eV_per_atom_in_ranges_from_the_fermi_level": {"−1.5 to 0 eV": 1.19, "−0.3 to 0 eV": 0.93, "0 to 0.3 eV": 0.73, "0 to 1.5 eV": 1.16}, "shares_at_the_fermi_level_percent": {"V 3d": 49, "Rh 4d": 26, "Ni 3d": 17, "the rest": 9}, "states_at_the_fermi_level_per_eV_per_atom_of_its_element": {"V 3d": 0.97, "Ni 3d": 0.5, "Rh 4d": 0.52}}, "ground_state": {"method": "r²SCAN", "program": "our DFT code", "energy_above_hull_meV_per_atom": 49, "magnetic_order": "antiferromagnetic"}, "notes_on_the_results": {"notes": ["Within 1.5 eV of the Fermi level the density of states, per eV and atom and averaged over about 0.1 eV, is highest (1.83) at the lower end of that range. Within 1.5 eV of the Fermi level it is lowest (0.70) at +0.10 eV.", "The remaining notes are on the crystal's structure and ground state.", "DFT often gives a metal weak moments that the real one lacks, so this one's may not be real."]}, "run_times": {"this_property": ["Our DFT code, r²SCAN single point with density of states (16 atoms, 250 k-points, 1,458-point k-mesh for the density of states, spin-polarised): 2.3 min on 16 vCPUs (AMD EPYC)."]}}